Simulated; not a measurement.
{"formula": "BaCa2LaAu", "space_group": "P4/mmm", "property": "relaxed structure and formation energy", "method": {"name": "r²SCAN", "program": "our DFT code", "known_error": "On alloys and other crystals with few anions or none in our tests, it missed measured formation enthalpies by 0.05 eV per atom and volumes by 1.5% on average. Its competing phases and elements may have used any of our builds. Put on one zero, their energies agreed within 0.13 meV per atom in nine of ten, but about one magnetic run in fifty ended in another state."}, "notes": ["A learned potential took the relaxation's first steps, and DFT finished it. No distortion of lower symmetry was looked for, except any that an order of spins or orbitals brings, so the crystal may be unstable against one.", "The values with spin–orbit coupling rest on a further run, with no atom moved. All the others leave it out. In our tests on six compounds, our DFT code and VASP differed by 0.01 eV per atom on average in the coupling's effect on the formation energy.", "The hull is built from a list of measured and predicted phases of these elements, in the same method. Most of those were relaxed by a learned potential and then loosely by DFT, which in a few left the potential's cell as it was.", "In our tests the cohesive energies of 22 transition metals missed by 0.4 eV per atom on average, and a compound carries its elements' errors in proportion.", "The states at the Fermi level are averaged over about 0.1 eV.", "Our list of phases has no other structure of this formula, so none was compared."], "structure": {"cell": {"a": 5.969, "c": 5.836}, "sites": [["Ba", "1a", 0, 0, 0], ["Ca", "2e", 0, 0.5, 0.5], ["La", "1c", 0.5, 0.5, 0], ["Au", "1d", 0.5, 0.5, 0.5]], "relaxed_in": "r²SCAN", "before_relaxation": {"source": "a calculated one from the Alexandria database", "space_group": "P4/mmm", "cell": {"a": 5.961, "c": 5.866}, "sites": [["Ba", "1a", 0, 0, 0], ["Ca", "2e", 0, 0.5, 0.5], ["La", "1c", 0.5, 0.5, 0], ["Au", "1d", 0.5, 0.5, 0.5]]}}, "values": {"formation_energy_eV_per_atom": -0.314, "energy_above_hull_meV_per_atom": 83, "cohesive_energy_eV_per_atom": 3.03, "band_gap_eV": 0.0, "states_at_fermi_level_per_eV_per_atom": 1.05, "unenhanced_sommerfeld_coefficient_mJ_per_K2_per_mol_of_atoms": 2.47, "density_g_per_cm3": 4.42, "volume_Å3_per_atom": 41.58, "magnetic_order": "none", "formation_energy_with_spin_orbit_eV_per_atom": -0.325, "band_gap_with_spin_orbit_eV": 0.0, "states_at_fermi_level_with_spin_orbit_per_eV_per_atom": 1.07, "dimensions_of_bonding": 3, "is_polar": false, "nearest_neighbours_Å": {"La–Au": 2.92, "Ca–Au": 2.98, "Ba–Ca": 4.17}, "neighbours": {"Ba": "8 Ca at 4.17 Å and 4 La at 4.22 Å [cuboctahedron]", "Ca": "2 Au at 2.98 Å (180° apart), 4 Ba at 4.17 Å and 4 La at 4.17 Å", "La": "2 Au at 2.92 Å (180° apart), 8 Ca at 4.17 Å and 4 Ba at 4.22 Å", "Au": "2 La at 2.92 Å and 4 Ca at 2.98 Å"}, "lowest_mixture_of_other_formulas": [{"formula": "Ca5Au2", "space_group": "C2/c", "share_of_atoms": 0.56, "formation_energy_eV_per_atom": -0.573, "structure_is_from": "the Materials Project"}, {"formula": "Ba", "share_of_atoms": 0.2}, {"formula": "La2Au", "space_group": "Pnma", "share_of_atoms": 0.12, "formation_energy_eV_per_atom": -0.632, "structure_is_from": "the Materials Project"}, {"formula": "La", "share_of_atoms": 0.12}], "energy_above_that_mixture_meV_per_atom": 83}, "notes_on_the_results": {"notes": ["The formation energy is relative to bcc Ba, fcc Ca, double hcp La and fcc Au.", "No lower state came from starting with parallel or opposed spins."]}, "run_times": {"relaxation_and_ground_state": ["The learned potential PET-MAD, first guess at the structure, which DFT may not use (5 atoms): 13 s on 4 vCPUs (AMD EPYC).", "Our DFT code, r²SCAN single point, 11 runs: from 9 s (5 atoms, 150 k-points, light settings) to 54 s (10 atoms, 96 k-points, spin-polarised, light settings) on 4 vCPUs (Intel Xeon), summing to 4.8 min.", "Our DFT code, r²SCAN relaxation (5 atoms, 200 k-points, 5 steps): 25 s on 4 vCPUs (Intel Xeon).", "Our DFT code, r²SCAN relaxation (5 atoms, 432 k-points, 4 steps): 13 s on 16 vCPUs (Intel Xeon).", "Our DFT code, r²SCAN single point with band energies (5 atoms, 250 k-points, bands at 123 k-points): 25 s on 4 vCPUs (Intel Xeon).", "Our DFT code, r²SCAN single point with density of states (5 atoms, 5×5×5 k-mesh, 10×10×10 k-mesh for the density of states): 18 s on 4 vCPUs (Intel Xeon).", "Our DFT code, r²SCAN+SOC single point with density of states (5 atoms, 5×5×5 k-mesh, 10×10×10 k-mesh for the density of states): 28 s on 16 vCPUs (Intel Xeon).", "Together these used 36 vCPU-minutes."]}}